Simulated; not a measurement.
{"formula": "RbTl4I5", "space_group": "Immm", "property": "relaxed structure and formation energy", "method": {"name": "r²SCAN+rVV10", "program": "our DFT code"}, "notes": ["A learned potential took the relaxation's first steps, and DFT finished it. No distortion of lower symmetry was looked for, except any that an order of spins or orbitals brings, so the crystal may be unstable against one.", "The values with spin–orbit coupling rest on a further run, with no atom moved. All the others leave it out. In our tests on six compounds, our DFT code and VASP differed by 0.01 eV per atom on average in the coupling's effect on the formation energy.", "The hull is built from a list of measured and predicted phases of these elements, in the same method. Most of those were relaxed by a learned potential and then loosely by DFT, which in a few left the potential's cell as it was.", "Without spin–orbit coupling, which lowers free atoms of Tl, Pb, Bi and Po, the cohesive energy is too high.", "A label such as Tl1 counts that element's sites, in the structure's order.", "The formation energy is relative to bcc Rb, hcp Tl and solid I₂.", "Our list of phases has no other structure of this formula, so none was compared.", "Without spin–orbit coupling, the gap in r²SCAN+rVV10 of a halide of Tl or Pb is typically about 10% too narrow.", "With spin–orbit coupling a gap in r²SCAN+rVV10 is usually too narrow, so it needn't be nearer the real one than the gap without."], "structure": {"cell": {"a": 4.963, "b": 7.017, "c": 24.852}, "sites": [["Rb", "2a", 0, 0, 0], ["Tl", "4i", 0, 0, 0.2032], ["Tl", "4i", 0, 0, 0.3996], ["I", "2d", 0.5, 0, 0.5], ["I", "4j", 0.5, 0, 0.1053], ["I", "4j", 0.5, 0, 0.3019]], "relaxed_in": "r²SCAN+rVV10", "before_relaxation": {"source": "a calculated one from the Alexandria database", "space_group": "Immm", "cell": {"a": 5.074, "b": 7.171, "c": 25.356}, "sites": [["Rb", "2a", 0, 0, 0], ["Tl", "4i", 0, 0, 0.2028], ["Tl", "4i", 0, 0, 0.3991], ["I", "2d", 0.5, 0, 0.5], ["I", "4j", 0.5, 0, 0.1054], ["I", "4j", 0.5, 0, 0.3019]]}}, "values": {"formation_energy_eV_per_atom": -0.901, "energy_above_hull_meV_per_atom": 20, "cohesive_energy_eV_per_atom": 2.65, "band_gap_eV": 2.66, "gap_is_direct": false, "least_direct_gap_eV": 2.68, "density_g_per_cm3": 5.9, "volume_Å3_per_atom": 43.28, "magnetic_order": "none", "formation_energy_with_spin_orbit_eV_per_atom": -0.831, "band_gap_with_spin_orbit_eV": 2.24, "least_direct_gap_with_spin_orbit_eV": 2.24, "dimensions_of_bonding": 3, "is_polar": false, "nearest_neighbours_Å": {"Tl–I": 3.47, "Rb–I": 3.51}, "neighbours": {"Rb": "6 I (2 at 3.51 and 4 at 3.61 Å) [RbI₆ octahedron, angles 87 to 93°]", "Tl1": "6 I (2 at 3.48, 2 at 3.49 and 2 at 3.51 Å) [TlI₆ octahedron]", "Tl2": "6 I (2 at 3.47, 2 at 3.51 and 2 at 3.52 Å) [TlI₆ octahedron]", "I1": "2 Rb at 3.51 Å and 4 Tl at 3.52 Å", "I2": "4 Tl (2 at 3.48 and 2 at 3.51 Å) and 2 Rb at 3.61 Å", "I3": "6 Tl (2 at 3.47, 2 at 3.49 and 2 at 3.51 Å)"}, "lowest_mixture_of_other_formulas": [{"formula": "TlI", "space_group": "Cmcm", "share_of_atoms": 0.8, "formation_energy_eV_per_atom": -0.724, "structure_is_from": "the Materials Project"}, {"formula": "RbI", "space_group": "Fm-3m", "share_of_atoms": 0.2, "formation_energy_eV_per_atom": -1.71, "structure_is_from": "the Materials Project"}], "energy_above_that_mixture_meV_per_atom": 20}, "notes_on_the_results": {"notes": ["Through its 6 I, Tl1 shares edges with 11 Tl, and corners with 4 Tl (Tl–I–Tl 176 to 180°). Through its 6 I, Tl2 shares edges with 8 Tl, and corners with 6 Tl (Tl–I–Tl 176 to 180°). That count leaves out Rb.", "The relaxed crystal is itself among the listed phases, one from Alexandria.", "No moments survive from a start with parallel spins.", "The band gap is indirect, from a point near k = (0, 0.47, 0.15) to the zone-boundary point k = (0, 0.5, 0.5). At their nearest, the two edges' k-points lie 0.09 Å⁻¹ apart. The least direct gap lies at a point near k = (0, 0.5, 0). Here k is in the reciprocal axes of the conventional cell."], "on_the_method": {"known_error": "On compounds with a large volume per atom in our tests, it missed measured formation enthalpies by 0.06 eV per atom and volumes by 1.7% on average. Its competing phases and elements may have used any of our builds. Put on one zero, their energies agreed within 0.13 meV per atom in nine of ten, but about one magnetic run in fifty ended in another state."}}, "run_times": {"relaxation_and_ground_state": ["The learned potential PET-MAD, first guess at the structure, which DFT may not use (10 atoms): 11 s on 4 vCPUs (AMD EPYC).", "Our DFT code, r²SCAN+rVV10 single point, 2 runs (10 atoms): 13 s (15 k-points) and 31 s (25 k-points, spin-polarised) on 4 vCPUs (Intel Xeon).", "Our DFT code, r²SCAN+rVV10 relaxation (10 atoms, 25 k-points, 7 steps): 47 s on 4 vCPUs (Intel Xeon).", "Our DFT code, r²SCAN+rVV10 relaxation (10 atoms, 96 k-points, 2 steps): 13 s on 16 vCPUs (Intel Xeon).", "Our DFT code, r²SCAN+rVV10 single point with band energies (10 atoms, 25 k-points, bands at 37 k-points): 15 s on 16 vCPUs (Intel Xeon).", "Our DFT code, r²SCAN+rVV10 single point with band energies, 2 runs (10 atoms, 25 k-points): 18 s (bands at 23 k-points) and 21 s (bands at 11 k-points) on 4 vCPUs (Intel Xeon).", "Our DFT code, r²SCAN+rVV10+SOC single point with band energies, 2 runs (10 atoms, 15 k-points): 8 s (bands at 11 k-points) and 8 s (with a search for the band edges over many further k-points) on 16 vCPUs (AMD EPYC).", "Together these used 21 vCPU-minutes."]}}